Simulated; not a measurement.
{"formula": "MnAu4Bi", "space_group": "P4/mmm", "property": "electric field gradients and quadrupole couplings", "method": {"name": "r²SCAN", "program": "dft", "known_error": "These runs use the DFT code's usual PAW data, as the ground state did."}, "notes": ["Spin–orbit coupling is left out, which can move the gradients at and beside Au and Bi. In our tests it moved some heavy elements' by next to nothing, and Bi's in Bi₂Se₃ by over half.", "The gradients are those of the magnetic state, whose order, uneven filling of the orbitals or slight distortion can give a site a gradient or an asymmetry that the structure's symmetry forbids. Where it makes a site's atoms differ, the largest is given. An NQR line leaves out the hyperfine field of that order, which would split it.", "The remaining notes are on the crystal's structure and ground state.", "r²SCAN can give a metal moments that are too large, or that the real one lacks, and can choose the wrong order."], "caution": "Some of these results are doubtful; see the notes after them.", "values": {"sites": {"Mn": {"Vzz_1e21_V_per_m2": -0.89, "asymmetry": 0.0, "isotope": "55Mn", "quadrupole_coupling_size_MHz": 7.1, "highest_NQR_line_MHz": 2.13}, "Au1": {"Vzz_1e21_V_per_m2": 0.69, "asymmetry": 0.0, "isotope": "197Au", "quadrupole_coupling_size_MHz": 9.12, "highest_NQR_line_MHz": 4.56}, "Au2": {"Vzz_1e21_V_per_m2": -6.58, "asymmetry": 0.0, "isotope": "197Au", "quadrupole_coupling_size_MHz": 87.0, "highest_NQR_line_MHz": 43.5}, "Bi": {"Vzz_1e21_V_per_m2": 13.9, "asymmetry": 0.0, "Vzz_axis": "along c (towards a neighbouring Au)", "isotope": "209Bi", "quadrupole_coupling_size_MHz": 142, "highest_NQR_line_MHz": 23.6}}}, "structure": {"cell": {"a": 3.487, "c": 9.508}, "sites": [["Mn", "1a", 0, 0, 0], ["Au", "2g", 0, 0, 0.2997], ["Au", "2h", 0.5, 0.5, 0.146], ["Bi", "1d", 0.5, 0.5, 0.5]], "relaxed_in": "r²SCAN", "starting_structure": "a calculated one from the Alexandria database"}, "ground_state": {"method": "r²SCAN", "program": "dft", "energy_above_hull_meV_per_atom": 83, "magnetic_order": "ferromagnetic", "kind_of_order_is_decided_in_this_method": false}, "notes_on_the_results": {"notes": ["The gradients are for atoms at rest. Vzz is the tensor's principal value of largest size. A coupling is the size of eQVzz/h, for the isotope's tabulated quadrupole moment Q (Stone, IAEA, INDC(NDS)-0833, 2021, and for Bi arXiv:2503.19488). A site's number counts its element's sites in the structure's order.", "By Löwdin's projections in the DFT code, Bi's p orbital along the axis of Vzz holds 1.11 electrons, and the two across it 1.08 each on average. These counts move charge from anions to cations, so they compare only between sites with like neighbours, and to about 0.03 electron. In our tests an imbalance of under 0.2 electron followed the gradient poorly.", "The gradient at Au1 and Au2 is less sure than the known error says. Those of linear gold(I) were 11 to 38% too small, and those of square-planar gold(III) up to 1.9 mm/s off, most of all where the measured one is near zero.", "At Mn, Au1 and Au2, a coarser mesh of k-points may change the gradient by up to a quarter, or by 0.04 × 10²¹ V/m² where it is small.", "The remaining notes are on the crystal's structure and ground state.", "The magnetic order is undecided, since the lowest states are too close to rank with confidence."]}, "run_times": {"this_property": ["r²SCAN single point with electric field gradients (6 atoms, 3,468 k-points, spin-polarised): 57 s on 16 vCPUs (Intel Xeon).", "r²SCAN single point with electric field gradients on a coarser k-mesh as a check (6 atoms, 1,620 k-points, spin-polarised): 80 s on 4 vCPUs (Intel Xeon).", "r²SCAN single point (6 atoms, 784 k-points, spin-polarised): 70 s on 4 vCPUs (AMD EPYC).", "Together these used 25 vCPU-minutes."]}}